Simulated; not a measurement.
{"formula": "YNi4Au3O12", "space_group": "Im-3", "property": "relaxed structure and formation energy", "method": {"name": "r²SCAN+U (U = 2.4 eV on Ni)", "program": "our DFT code", "known_error": "On oxides and halides with a U in our tests, it missed measured formation enthalpies by 0.03 eV per atom and volumes by 1% on average. Its competing phases and elements may have used any of our builds. Put on one zero, their energies agreed within 0.13 meV per atom in nine of ten, but about one magnetic run in fifty ended in another state."}, "notes": ["A learned potential took the relaxation's first steps, and DFT finished it. No distortion of lower symmetry was looked for, except any that an order of spins or orbitals brings, so the crystal may be unstable against one.", "The values with spin–orbit coupling rest on a further run, with no atom moved and the spins started along c. All the others leave it out. In our tests on six compounds, our DFT code and VASP differed by 0.01 eV per atom on average in the coupling's effect on the formation energy.", "The hull is built from a list of measured and predicted phases of these elements, in the same method. Most of those were relaxed by a learned potential and then loosely by DFT, which in a few left the potential's cell as it was.", "The energies of the metals with a U, and of O₂, F₂ and Cl₂, each have a shift that is fitted to measured formation enthalpies.", "The states at the Fermi level are averaged over about 0.1 eV.", "The formation energy is relative to hcp Y (ferromagnetic in r²SCAN, unlike the real metal; the moments lower that metal by about 40 meV per Y atom), Ni's fitted energy, fcc Au and O₂'s fitted energy.", "Our list of phases has no other structure of this formula, so none was compared.", "r²SCAN+U can choose the wrong magnetic order, or give one to a crystal that really has none."], "caution": "Some of these results are doubtful; see the notes after them.", "structure": {"cell": {"a": 7.415}, "sites": [["Y", "2a", 0, 0, 0], ["Ni", "8c", 0.25, 0.25, 0.25], ["Au", "6b", 0, 0.5, 0.5], ["O", "24g", 0, 0.174, 0.2938]], "relaxed_in": "r²SCAN+U (U = 2.4 eV on Ni)", "before_relaxation": {"source": "a calculated one from the Open Quantum Materials Database", "space_group": "Im-3", "cell": {"a": 7.433}, "sites": [["Y", "2a", 0, 0, 0], ["Ni", "8c", 0.25, 0.25, 0.25], ["Au", "6b", 0, 0.5, 0.5], ["O", "24g", 0, 0.1752, 0.2933]]}}, "values": {"formation_energy_eV_per_atom": -1.12, "energy_above_hull_meV_per_atom": 0, "band_gap_eV": 0.0, "states_at_fermi_level_per_eV_per_atom": 0.17, "unenhanced_sommerfeld_coefficient_mJ_per_K2_per_mol_of_atoms": 0.4, "density_g_per_cm3": 9.01, "volume_Å3_per_atom": 10.19, "magnetic_order": "ferromagnetic", "kind_of_order_is_decided_in_this_method": true, "net_moment_μB_per_formula_unit": 4.0, "formation_energy_with_spin_orbit_eV_per_atom": -1.135, "band_gap_with_spin_orbit_eV": 0.0, "states_at_fermi_level_with_spin_orbit_per_eV_per_atom": 0.18, "dimensions_of_bonding": 3, "is_polar": false, "nearest_neighbours_Å": {"Ni–O": 1.96, "Au–O": 2.0, "Y–O": 2.53}, "neighbours": {"Y": "12 O at 2.53 Å [YO₁₂ icosahedron]", "Ni": "6 O at 1.96 Å [NiO₆ octahedron, angles 86 to 94°]", "Au": "8 O (4 at 2.00 and 4 at 2.86 Å) [AuO₄ square, angles 80 to 100°; 4 more O at 3.25 Å]", "O": "2 Ni at 1.96 Å, 2 Au at 2.00 and 2.86 Å and 1 Y at 2.53 Å"}, "shortest_distances_of_other_pairs_Å": {"Y–Ni": 3.21, "Ni–Au": 3.21, "Y–Au": 3.71, "Ni–Ni": 3.71, "Au–Au": 3.71}, "lowest_mixture_of_other_formulas": [{"formula": "Ni7O8", "space_group": "Fm-3m", "share_of_atoms": 0.429, "formation_energy_eV_per_atom": -1.166, "structure_is_from": "our own calculations"}, {"formula": "Au2O3", "space_group": "Fdd2", "share_of_atoms": 0.25, "formation_energy_eV_per_atom": -0.233, "structure_is_from": "the Materials Project"}, {"formula": "YAuO3", "space_group": "Pbcm", "share_of_atoms": 0.25, "formation_energy_eV_per_atom": -2.169, "structure_is_by_analogy": true}, {"formula": "O2", "share_of_atoms": 0.071}], "energy_above_that_mixture_meV_per_atom": -21}, "notes_on_the_results": {"notes": ["Through its 12 O, Y shares faces with 8 Ni, edges with 6 Au, and corners with 12 Au. Through its 6 O, Ni shares faces with 2 Y, edges with 6 Au, and corners with 6 Ni (Ni–O–Ni 141°). Through its 8 O, Au shares edges with 2 Y, 8 Ni and 4 Au, and corners with 4 Y.", "The relaxed crystal is itself among the listed phases, one from OQMD.", "The Ni ions lie on a symmetry axis and, by a rough count from the net moment, may have their d level partly filled, and no run started from a Jahn–Teller distortion that alternates from ion to ion. So r²SCAN+U could have missed a gap that needs such a distortion, or an order of the orbitals or charges.", "Occupations of the d shells' natural orbitals, out of 1 for each spin, with U = 2.4 eV on Ni: Ni, majority 1.00, 0.99 × 2, 0.86 × 2 and minority 1.00, 0.99 × 2, 0.24 × 2.", "The electrons with a U may settle in several states, and this is the lowest that a search found in this cell.", "The crystal comes out as a metal with its U, which suits insulators: a U favours moments, and an order of charges or orbitals that would open a gap can be missed."]}, "run_times": {"relaxation_and_ground_state": ["The learned potential PET-OMat, first guess at the structure, which DFT may not use (20 atoms): 8 s on 4 vCPUs (AMD EPYC).", "Our DFT code, r²SCAN+U single point, 16 runs (20 atoms): from 6 s (3×3×3 k-mesh, spin-polarised, light settings) to 29 s (4×4×4 k-mesh, spin-polarised) on 4 vCPUs (AMD EPYC), summing to 4.3 min.", "Our DFT code, r²SCAN+U single point, 14 runs (spin-polarised): from 10 s (20 atoms, 5×5×5 k-mesh, light settings) to 3.5 min (80 atoms, 128 k-points) on 16 vCPUs (AMD EPYC), summing to 13 min.", "Our DFT code, r²SCAN+U search for the lowest filling of the orbitals, 2 runs (20 atoms, 3×3×3 k-mesh, spin-polarised, light settings): 12 to 27 s each on 4 vCPUs (AMD EPYC).", "Our DFT code, r²SCAN+U relaxation, 5 runs (spin-polarised): from 17 s (20 atoms, 6×6×6 k-mesh, 5 steps) to 2.7 min (80 atoms, 48 k-points, 5 steps) on 16 vCPUs (AMD EPYC), summing to 8.8 min.", "Our DFT code, r²SCAN+U single point with band energies, 2 runs (20 atoms, 8×8×8 k-mesh, spin-polarised): 11 s (bands at 22 k-points) and 25 s (bands at 64 k-points) on 16 vCPUs (AMD EPYC).", "Our DFT code, r²SCAN+U single point with density of states (20 atoms, 5×5×5 k-mesh, 10×10×10 k-mesh for the density of states, spin-polarised): 14 s on 16 vCPUs (AMD EPYC).", "Our DFT code, r²SCAN+U+SOC single point with density of states (20 atoms, 5×5×5 k-mesh, 10×10×10 k-mesh for the density of states): 1.9 min on 16 vCPUs (AMD EPYC).", "Together these used 6.8 vCPU-hours."]}}